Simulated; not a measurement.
{"formula": "C11H12N4O7S", "space_group": "P1", "property": "electric field gradients and quadrupole couplings", "method": {"name": "r²SCAN+rVV10", "program": "dft", "known_error": "In our tests on 74 crystals, 83 quadrupole couplings of various elements lay typically 10% from the measured ones, and within 25% four times in five, though small ones can be far off."}, "notes": ["The gradients are for atoms at rest. Vzz is the tensor's principal value of largest size. A coupling is the size of eQVzz/h, for the isotope's tabulated quadrupole moment Q (Stone, IAEA, INDC(NDS)-0833, 2021). A site's number counts its element's sites in the structure's order.", "Our tests had no ²H, and no ¹⁴N in a molecule. Where water or a CH₃, NH₃ or NH₄ group turns, a measured coupling is an average, and can be far smaller."], "caution": "Some of these results are doubtful; see the notes after them.", "structure": {"cell": {"a": 5.894, "b": 8.196, "c": 14.318, "alpha": 79.65, "beta": 88.91, "gamma": 82.95}, "sites": [["C", "1a", 0, 0, 0], ["C", "1a", -0.0206, 0.5896, 0.4143], ["C", "1a", 0.0029, 0.52, 0.5201], ["C", "1a", 0.0744, 0.0239, 0.1612], ["C", "1a", 0.0821, 0.4463, 0.3634], ["C", "1a", 0.1122, 0.5061, 0.2603], ["C", "1a", 0.1315, 0.0497, 0.0645], ["C", "1a", 0.3157, 0.3802, 0.4101], ["C", "1a", 0.5253, 0.8284, 0.6496], ["C", "1a", 0.572, 0.9025, 0.5461], ["C", "1a", 0.5713, 0.8984, 0.8117], ["C", "1a", 0.5913, 0.9559, 0.7083], ["C", "1a", 0.5885, 0.3376, 0.0019], ["C", "1a", 0.6477, 0.3654, 0.9056], ["C", "1a", 0.718, 0.3862, 0.0674], ["C", "1a", 0.7641, 0.8811, 0.1288], ["C", "1a", 0.808, 0.9151, 0.029], ["C", "1a", 0.8267, 1.0011, 0.6754], ["C", "1a", 0.8298, 0.4505, 0.8743], ["C", "1a", 0.8928, 0.9393, 0.1935], ["C", "1a", 0.9104, 0.4713, 0.0396], ["C", "1a", 0.9573, 0.5066, 0.9401], ["H", "1a", -0.0306, 0.3484, 0.3744], ["H", "1a", -0.0037, 0.6154, 0.5645], ["H", "1a", 0.0408, 0.0242, 0.9253], ["H", "1a", 0.0788, 0.8047, 0.4263], ["H", "1a", 0.1685, 0.5821, 0.0876], ["H", "1a", 0.242, 0.5896, 0.2387], ["H", "1a", 0.2802, 0.1091, 0.0402], ["H", "1a", 0.3435, 0.8139, 0.658], ["H", "1a", 0.3702, 0.2503, 0.4058], ["H", "1a", 0.4476, 0.4579, 0.382], ["H", "1a", 0.4311, 0.9953, 0.5168], ["H", "1a", 0.4163, 0.8441, 0.837], ["H", "1a", 0.439, 0.2783, 0.0252], ["H", "1a", 0.4664, 0.0678, 0.6899], ["H", "1a", 0.5408, 0.81, 0.9845], ["H", "1a", 0.6067, 0.8075, 0.5016], ["H", "1a", 0.5966, 0.5897, 0.6542], ["H", "1a", 0.6747, 0.3619, 0.1417], ["H", "1a", 0.7981, 0.624, 0.3951], ["H", "1a", 0.8642, 0.1212, 0.6893], ["H", "1a", 0.8722, 0.4776, 0.7999], ["H", "1a", 0.8527, 0.9147, 0.2682], ["H", "1a", 0.8771, 0.434, 0.543], ["H", "1a", 0.962, 0.9022, 0.7035], ["O", "1a", 0.0246, 0.9149, 0.5213], ["O", "1a", 0.1085, 0.7233, 0.3843], ["O", "1a", 0.1452, 0.0752, 0.3101], ["O", "1a", 0.1768, 0.6239, 0.8173], ["O", "1a", 0.247, 0.6607, 0.9596], ["O", "1a", 0.2578, 0.2378, 0.5911], ["O", "1a", 0.3447, 0.2378, 0.8685], ["O", "1a", 0.3821, 0.1482, 0.1967], ["O", "1a", 0.4474, 0.4984, 0.5597], ["O", "1a", 0.473, 0.7263, 0.1118], ["O", "1a", 0.5523, 0.7608, 0.2535], ["O", "1a", 0.5799, 0.318, 0.7559], ["O", "1a", 0.6621, 0.6747, 0.6807], ["O", "1a", 0.767, 0.1824, 0.4999], ["N", "1a", -0.0104, 0.4576, 0.2004], ["N", "1a", 0.0359, 0.5144, 0.107], ["N", "1a", 0.1368, 0.6019, 0.9027], ["N", "1a", 0.2088, 0.0858, 0.2276], ["N", "1a", 0.5157, 0.304, 0.8385], ["N", "1a", 0.5868, 0.7846, 0.1677], ["N", "1a", 0.678, 0.8719, 0.9632], ["N", "1a", 0.725, 0.9196, 0.8688], ["S", "1a", 0.2789, 0.3994, 0.5332], ["S", "1a", 0.8188, 0.0119, 0.5491]], "relaxed_in": "r²SCAN+rVV10", "starting_structure": "a measured one from the Crystallography Open Database"}, "values": {"sites": {"C1": {"Vzz_1e21_V_per_m2": 2.18, "asymmetry": 0.73}, "C2": {"Vzz_1e21_V_per_m2": 2.73, "asymmetry": 0.46}, "C3": {"Vzz_1e21_V_per_m2": 2.18, "asymmetry": 0.47}, "C4": {"Vzz_1e21_V_per_m2": 2.51, "asymmetry": 0.91}, "C5": {"Vzz_1e21_V_per_m2": -1.32, "asymmetry": 0.53}, "C6": {"Vzz_1e21_V_per_m2": 3.42, "asymmetry": 0.31}, "C7": {"Vzz_1e21_V_per_m2": 3.59, "asymmetry": 0.26}, "C8": {"Vzz_1e21_V_per_m2": 2.16, "asymmetry": 0.59}, "C9": {"Vzz_1e21_V_per_m2": 2.92, "asymmetry": 0.54}, "C10": {"Vzz_1e21_V_per_m2": 2.25, "asymmetry": 0.45}, "C11": {"Vzz_1e21_V_per_m2": 3.49, "asymmetry": 0.31}, "C12": {"Vzz_1e21_V_per_m2": -1.31, "asymmetry": 0.56}, "C13": {"Vzz_1e21_V_per_m2": 3.6, "asymmetry": 0.27}, "C14": {"Vzz_1e21_V_per_m2": 2.51, "asymmetry": 0.92}, "C15": {"Vzz_1e21_V_per_m2": 2.29, "asymmetry": 0.73}, "C16": {"Vzz_1e21_V_per_m2": 2.74, "asymmetry": 0.32}, "C17": {"Vzz_1e21_V_per_m2": -2.6, "asymmetry": 0.91}, "C18": {"Vzz_1e21_V_per_m2": 2.13, "asymmetry": 0.53}, "C19": {"Vzz_1e21_V_per_m2": 3.99, "asymmetry": 0.35}, "C20": {"Vzz_1e21_V_per_m2": 3.93, "asymmetry": 0.34}, "C21": {"Vzz_1e21_V_per_m2": -2.62, "asymmetry": 0.91}, "C22": {"Vzz_1e21_V_per_m2": 2.74, "asymmetry": 0.35}, "H1": {"Vzz_1e21_V_per_m2": 2.62, "asymmetry": 0.01, "isotope": "2H", "quadrupole_coupling_size_MHz": 0.181, "highest_NQR_line_MHz": 0.136}, "H2": {"Vzz_1e21_V_per_m2": 2.72, "asymmetry": 0.04, "isotope": "2H", "quadrupole_coupling_size_MHz": 0.188, "highest_NQR_line_MHz": 0.142}, "H3": {"Vzz_1e21_V_per_m2": 2.87, "asymmetry": 0.06, "isotope": "2H", "quadrupole_coupling_size_MHz": 0.198, "highest_NQR_line_MHz": 0.152}, "H4": {"Vzz_1e21_V_per_m2": 3.61, "asymmetry": 0.14, "isotope": "2H", "quadrupole_coupling_size_MHz": 0.25, "highest_NQR_line_MHz": 0.196}, "H5": {"Vzz_1e21_V_per_m2": 3.18, "asymmetry": 0.16, "isotope": "2H", "quadrupole_coupling_size_MHz": 0.22, "highest_NQR_line_MHz": 0.174}, "H6": {"Vzz_1e21_V_per_m2": 2.58, "asymmetry": 0.07, "isotope": "2H", "quadrupole_coupling_size_MHz": 0.178, "highest_NQR_line_MHz": 0.137}, "H7": {"Vzz_1e21_V_per_m2": 3.0, "asymmetry": 0.02, "isotope": "2H", "quadrupole_coupling_size_MHz": 0.207, "highest_NQR_line_MHz": 0.156}, "H8": {"Vzz_1e21_V_per_m2": 2.64, "asymmetry": 0.05, "isotope": "2H", "quadrupole_coupling_size_MHz": 0.183, "highest_NQR_line_MHz": 0.139}, "H9": {"Vzz_1e21_V_per_m2": 2.79, "asymmetry": 0.03, "isotope": "2H", "quadrupole_coupling_size_MHz": 0.193, "highest_NQR_line_MHz": 0.146}, "H10": {"Vzz_1e21_V_per_m2": 2.75, "asymmetry": 0.04, "isotope": "2H", "quadrupole_coupling_size_MHz": 0.19, "highest_NQR_line_MHz": 0.144}, "H11": {"Vzz_1e21_V_per_m2": 2.71, "asymmetry": 0.03, "isotope": "2H", "quadrupole_coupling_size_MHz": 0.187, "highest_NQR_line_MHz": 0.142}, "H12": {"Vzz_1e21_V_per_m2": 2.61, "asymmetry": 0.07, "isotope": "2H", "quadrupole_coupling_size_MHz": 0.18, "highest_NQR_line_MHz": 0.138}, "H13": {"Vzz_1e21_V_per_m2": 3.0, "asymmetry": 0.02, "isotope": "2H", "quadrupole_coupling_size_MHz": 0.208, "highest_NQR_line_MHz": 0.157}, "H14": {"Vzz_1e21_V_per_m2": 2.44, "asymmetry": 0.03, "isotope": "2H", "quadrupole_coupling_size_MHz": 0.168, "highest_NQR_line_MHz": 0.128}, "H15": {"Vzz_1e21_V_per_m2": 3.17, "asymmetry": 0.17, "isotope": "2H", "quadrupole_coupling_size_MHz": 0.219, "highest_NQR_line_MHz": 0.173}, "H16": {"Vzz_1e21_V_per_m2": 2.78, "asymmetry": 0.02, "isotope": "2H", "quadrupole_coupling_size_MHz": 0.192, "highest_NQR_line_MHz": 0.145}, "H17": {"Vzz_1e21_V_per_m2": 3.8, "asymmetry": 0.14, "isotope": "2H", "quadrupole_coupling_size_MHz": 0.262, "highest_NQR_line_MHz": 0.206}, "H18": {"Vzz_1e21_V_per_m2": 2.86, "asymmetry": 0.06, "isotope": "2H", "quadrupole_coupling_size_MHz": 0.198, "highest_NQR_line_MHz": 0.151}, "H19": {"Vzz_1e21_V_per_m2": 2.58, "asymmetry": 0.05, "isotope": "2H", "quadrupole_coupling_size_MHz": 0.178, "highest_NQR_line_MHz": 0.136}, "H20": {"Vzz_1e21_V_per_m2": 2.76, "asymmetry": 0.02, "isotope": "2H", "quadrupole_coupling_size_MHz": 0.191, "highest_NQR_line_MHz": 0.144}, "H21": {"Vzz_1e21_V_per_m2": 2.81, "asymmetry": 0.04, "isotope": "2H", "quadrupole_coupling_size_MHz": 0.194, "highest_NQR_line_MHz": 0.148}, "H22": {"Vzz_1e21_V_per_m2": 2.85, "asymmetry": 0.03, "isotope": "2H", "quadrupole_coupling_size_MHz": 0.197, "highest_NQR_line_MHz": 0.149}, "H23": {"Vzz_1e21_V_per_m2": 2.65, "asymmetry": 0.02, "isotope": "2H", "quadrupole_coupling_size_MHz": 0.183, "highest_NQR_line_MHz": 0.138}, "H24": {"Vzz_1e21_V_per_m2": 2.73, "asymmetry": 0.03, "isotope": "2H", "quadrupole_coupling_size_MHz": 0.189, "highest_NQR_line_MHz": 0.143}, "O1": {"Vzz_1e21_V_per_m2": 12.6, "asymmetry": 0.02, "isotope": "17O", "quadrupole_coupling_size_MHz": 7.82, "highest_NQR_line_MHz": 2.35}, "O2": {"Vzz_1e21_V_per_m2": 16.4, "asymmetry": 0.97, "isotope": "17O", "quadrupole_coupling_size_MHz": 10.1, "highest_NQR_line_MHz": 2.69}, "O3": {"Vzz_1e21_V_per_m2": -22.1, "asymmetry": 0.67, "isotope": "17O", "quadrupole_coupling_size_MHz": 13.7, "highest_NQR_line_MHz": 3.83}, "O4": {"Vzz_1e21_V_per_m2": -21.8, "asymmetry": 0.73, "isotope": "17O", "quadrupole_coupling_size_MHz": 13.5, "highest_NQR_line_MHz": 3.73}, "O5": {"Vzz_1e21_V_per_m2": -20.9, "asymmetry": 0.88, "isotope": "17O", "quadrupole_coupling_size_MHz": 12.9, "highest_NQR_line_MHz": 3.48}, "O6": {"Vzz_1e21_V_per_m2": 12.5, "asymmetry": 0.09, "isotope": "17O", "quadrupole_coupling_size_MHz": 7.72, "highest_NQR_line_MHz": 2.31}, "O7": {"Vzz_1e21_V_per_m2": -21.7, "asymmetry": 0.77, "isotope": "17O", "quadrupole_coupling_size_MHz": 13.4, "highest_NQR_line_MHz": 3.68}, "O8": {"Vzz_1e21_V_per_m2": -21.6, "asymmetry": 0.78, "isotope": "17O", "quadrupole_coupling_size_MHz": 13.3, "highest_NQR_line_MHz": 3.66}, "O9": {"Vzz_1e21_V_per_m2": 12.8, "asymmetry": 0.07, "isotope": "17O", "quadrupole_coupling_size_MHz": 7.95, "highest_NQR_line_MHz": 2.38}, "O10": {"Vzz_1e21_V_per_m2": -20.8, "asymmetry": 0.89, "isotope": "17O", "quadrupole_coupling_size_MHz": 12.9, "highest_NQR_line_MHz": 3.48}, "O11": {"Vzz_1e21_V_per_m2": -21.8, "asymmetry": 0.72, "isotope": "17O", "quadrupole_coupling_size_MHz": 13.5, "highest_NQR_line_MHz": 3.73}, "O12": {"Vzz_1e21_V_per_m2": -22.3, "asymmetry": 0.67, "isotope": "17O", "quadrupole_coupling_size_MHz": 13.8, "highest_NQR_line_MHz": 3.85}, "O13": {"Vzz_1e21_V_per_m2": -16.8, "asymmetry": 0.93, "isotope": "17O", "quadrupole_coupling_size_MHz": 10.4, "highest_NQR_line_MHz": 2.78}, "O14": {"Vzz_1e21_V_per_m2": 12.3, "asymmetry": 0.13, "isotope": "17O", "quadrupole_coupling_size_MHz": 7.64, "highest_NQR_line_MHz": 2.28}, "N1": {"Vzz_1e21_V_per_m2": -11.0, "asymmetry": 0.42, "Vzz_axis": "at 40° to its shortest bond (to C)", "isotope": "14N", "quadrupole_coupling_size_MHz": 5.45, "highest_NQR_line_MHz": 4.66}, "N2": {"Vzz_1e21_V_per_m2": -7.78, "asymmetry": 0.65, "Vzz_axis": "at 89° to the line to its nearest atom, an H", "isotope": "14N", "quadrupole_coupling_size_MHz": 3.85, "highest_NQR_line_MHz": 3.51}, "N3": {"Vzz_1e21_V_per_m2": -1.99, "asymmetry": 0.63, "Vzz_axis": "at 57° to its shortest bond (to O)", "isotope": "14N", "quadrupole_coupling_size_MHz": 0.985, "highest_NQR_line_MHz": 0.894}, "N4": {"Vzz_1e21_V_per_m2": -2.03, "asymmetry": 0.28, "Vzz_axis": "at 60° to its shortest bond (to O)", "isotope": "14N", "quadrupole_coupling_size_MHz": 1.0, "highest_NQR_line_MHz": 0.824}, "N5": {"Vzz_1e21_V_per_m2": -2.09, "asymmetry": 0.28, "Vzz_axis": "at 60° to its shortest bond (to O)", "isotope": "14N", "quadrupole_coupling_size_MHz": 1.03, "highest_NQR_line_MHz": 0.846}, "N6": {"Vzz_1e21_V_per_m2": -1.96, "asymmetry": 0.62, "Vzz_axis": "at 57° to its shortest bond (to O)", "isotope": "14N", "quadrupole_coupling_size_MHz": 0.967, "highest_NQR_line_MHz": 0.876}, "N7": {"Vzz_1e21_V_per_m2": -7.87, "asymmetry": 0.67, "Vzz_axis": "at 90° to the line to its nearest atom, an H", "isotope": "14N", "quadrupole_coupling_size_MHz": 3.89, "highest_NQR_line_MHz": 3.57}, "N8": {"Vzz_1e21_V_per_m2": -10.7, "asymmetry": 0.49, "Vzz_axis": "at 40° to its shortest bond (to C)", "isotope": "14N", "quadrupole_coupling_size_MHz": 5.28, "highest_NQR_line_MHz": 4.61}, "S1": {"Vzz_1e21_V_per_m2": 1.75, "asymmetry": 0.71, "isotope": "33S", "quadrupole_coupling_size_MHz": 2.93, "highest_NQR_line_MHz": 1.58}, "S2": {"Vzz_1e21_V_per_m2": 2.02, "asymmetry": 0.62, "isotope": "33S", "quadrupole_coupling_size_MHz": 3.38, "highest_NQR_line_MHz": 1.8}}}, "ground_state": {"method": "r²SCAN+rVV10", "program": "dft", "energy_above_hull_meV_per_atom": 439, "magnetic_order": "none"}, "notes_on_the_results": {"notes": ["By Löwdin's projections, N1's p orbital along the axis of Vzz holds 1.58 electrons, and the two across it 1.09 each on average; N7's p orbital along the axis of Vzz holds 1.55 electrons, and the two across it 1.18 each on average; N8's p orbital along the axis of Vzz holds 1.57 electrons, and the two across it 1.10 each on average. These counts move charge from anions to cations, so they compare only between sites with like neighbours, and to about 0.03 electron. In our tests such counts followed large changes of a gradient, but not always those of about 10%.", "Where the asymmetry is near 1, Vzz's sign and axis say little.", "The remaining notes are on the crystal's structure and ground state.", "Its volume ends 5% smaller than in the measured structure from which it began. The calculation leaves out thermal and zero-point expansion.", "In our tests on crystals of molecules, so narrow a gap in r²SCAN+rVV10 was typically 25 to 40% narrower than HSE06's, which may itself be too narrow."]}, "run_times": {"this_property": ["r²SCAN+rVV10 single point with electric field gradients (70 atoms, 64 k-points): 35 s on 16 vCPUs (AMD EPYC).", "r²SCAN+rVV10 single point (70 atoms, 64 k-points): 2.5 min on 16 vCPUs (Intel Xeon).", "Together these used 49 vCPU-minutes."]}}